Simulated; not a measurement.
{"formula": "NiSeO4", "space_group": "C2/c", "property": "Bader charges", "method": {"name": "r²SCAN+U (U = 2.4 eV on Ni), with Bader's analysis of the density", "program": "our DFT code", "known_error": "In our tests on over 100 crystals, our DFT code's and VASP's mean charges of an element differed by 0.01 e in the median, and by about 0.3 e at most, in perchlorates, where our DFT code's match a calculation with all the electrons."}, "notes": ["A Bader charge is not an oxidation state: in a salt it's usually smaller, and in an alloy it also counts how the atoms share the space.", "Our own script averages the atoms' charges, and gives any maximum of the density on a bond between two like atoms of a non-metal or metalloid to those atoms.", "The remaining notes are on the crystal's structure and ground state.", "In our tests on oxides of divalent Mn or Ni, the gap in r²SCAN with a U was mostly too narrow, by up to 1.8 eV.", "r²SCAN+U can choose the wrong magnetic order, or give one to a crystal that really has none."], "values": {"mean_charges_e": {"Ni": 1.42, "Se": 2.96, "O": -1.1}, "mean_basin_volumes_Å3": {"Ni": 11.6, "Se": 7.8, "O": 15.8}}, "structure": {"cell": {"a": 8.022, "b": 5.634, "c": 7.42, "beta": 96.61}, "sites": [["Ni", "4c", 0.25, 0.25, 0], ["Se", "4e", 0, 0.0965, 0.25], ["O", "8f", 0.0176, 0.2597, 0.0689], ["O", "8f", 0.1766, 0.0581, 0.7793]], "relaxed_in": "r²SCAN+U (U = 2.4 eV on Ni)", "starting_structure": "a calculated one from the Alexandria database"}, "ground_state": {"method": "r²SCAN+U", "program": "our DFT code", "energy_above_hull_meV_per_atom": 124, "magnetic_order": "antiferromagnetic"}, "notes_on_the_results": {"notes": ["The remaining notes are on the crystal's structure and ground state.", "The crystal lies 124 meV per atom above another structure of this formula, a measured one (COD 1537319) in space group Cmcm."]}, "run_times": {"this_property": ["Our DFT code, r²SCAN+U single point with Bader charges (12 atoms, 256 k-points, spin-polarised): 38 s on 16 vCPUs (AMD EPYC)."]}}